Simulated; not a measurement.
{"layers_of": "O", "formula": "O", "series": "Only the coverage changes.", "face": "Ir(100)", "about": "Part of a network of reactions for the thermal atomic layer deposition of Ir on itself. The slab was cut from the crystal at rev-vdW-DF2's lattice (a = 3.859 Å), and is 7.7 Å thick, with its lowest 60% of atoms held. In rev-vdW-DF2 its surface energy is 22% above that of the lowest face that was tried, (111). In rev-vdW-DF2's tests of this slab with Cl, CO and an adatom, a finer k-mesh than the energies' moved an energy of adsorption by up to 0.009 eV (0.5%), a wider cell (where the site was the same) by 0.02 eV (0.9%), and more held layers by 0.06 eV (3.3%), where the percentages are of those energies' mean size. This face is as it was cut. A real clean Ir(100) takes on a denser, nearly hexagonal top layer, which many adsorbates undo, and which wasn't calculated.", "method": "Plane-wave PAW DFT in our DFT code. rev-vdW-DF2 made the structures and vibrations, from starts that learned potentials proposed, and r²SCAN+rVV10, optB88-vdW and RPBE are single points on those structures. optB88-vdW is close kin to rev-vdW-DF2, so their agreement shows little. RPBE has no dispersion, so it binds large fragments too weakly, to the slab and to each other. A star marks what is adsorbed. Energies are electronic, with no zero-point energy unless they say so. PET-MAD ran with D3 dispersion. The slab is Ir80, with its lowest 48 atoms held, in a cell of 1.19 nm² by 22.5 Å, with a dipole correction. Its k-mesh is 2×2 shifted for structures and 3×3 shifted for energies, which are extrapolated from a Gaussian smearing of 0.2 eV. Each energy had a search for lower electronic states. rev-vdW-DF2's also tested for a magnet, and the other methods have spin only where it found one. Each layer is the lowest that was found with every copy whole and touching the slab, and with no atom of the slab over about 1.8 Å from its site. It has to repeat with the cell, so an order that doesn't fit is missed. Copies may not come within bonding distance, of about 1.25 single bonds, except by metal, Si or B atoms, or as bare P. Nothing here tests a layer against breaking up, or against a compound of the film.", "known_errors": ["Against 9 binding energies of H, O and small molecules on Ru, Rh and Ir, derived from measurements, the mean absolute error was 0.33 eV (29% of the mean size) in rev-vdW-DF2, 0.49 (43%) in r²SCAN+rVV10, 0.33 (29%) in optB88-vdW and 0.29 (25%) in RPBE. In rev-vdW-DF2, all of them were too strong. RPBE's error is mostly that of NH₃ and two alkanes, which it binds too weakly or not at all. In rev-vdW-DF2, 7 differences between them of over 0.2 eV (0.61 on average) were 25% off, and 100% had the right sign. So rev-vdW-DF2 missed our pass mark (0.2 eV and 25%, with differences under 50% off and 85% right in sign). Trends between faces are barely tested. No measured case had a halogen, a precursor or a large ligand, or was on Mo or a compound.", "Against the 7 densest layers seen in vacuum on Ru and Rh, the mean absolute error was 0.10 of a layer (17% of the mean size) in rev-vdW-DF2, 0.14 (23%) in r²SCAN+rVV10, 0.10 (17%) in optB88-vdW and 0.08 (14%) in RPBE. Ours end where one more molecule binds by under 30 kT, partly at assumed temperatures, and Cl's and Br's were 56% and 31% too dense in rev-vdW-DF2, though slow sticking may limit the measured ones. Against 2 measured falls of binding with coverage on Ru, the mean absolute error was 0.18 eV (41% of the mean size) in rev-vdW-DF2, 0.15 (34%) in r²SCAN+rVV10, 0.18 (40%) in optB88-vdW and 0.07 (16%) in RPBE. So rev-vdW-DF2 met our pass mark (20% in the layers, and 0.2 eV and 50% in the falls). No measured case was of a large ligand, or on Mo or a compound.", "For 42 random fragments and faces, a search twice as long from another seed differed by 0.010 eV a copy on average over 216 counts (4% of their mean change with coverage), and 0.24 at worst, where no atom of the slab had moved by over 0.8 Å. Where one had, it was 0.037 eV a copy on average over 69 counts (11% of their mean change with coverage), and 0.23 at worst.", "In 54 random cases with no spin in the narrower cells, VASP's r²SCAN+rVV10 gave the changes in a copy's mean energy with coverage within 0.011 eV of this program's on average (2.4% of their mean size), and 0.05 eV at worst."], "search": "At each count the learned potential PET-MAD began 64 to 128 relaxations, of ordered and random arrangements and of changes to the lowest. Another learned potential also ranked the lowest, with short anneals. DFT relaxed up to 4 of each count, and a lower one may exist.", "reaction": "½ O2(g) → O*", "how_to_read": "A further copy's energy is the mean for those added since the row before. Structures have z from the clean slab's highest atom. Only the last listed copy vibrates, with everything else still, and it needn't be a typical one.", "clean_face_in_rev-vdW-DF2": {"sides_Å": [[10.91, 0.0], [0.0, 10.91]], "repeats_of_its_smallest_cell": 16, "work_function_eV": 5.81, "highest_atoms_Å": "Ir 1.36 1.36 -1.82; Ir 1.36 4.09 -1.82; Ir 1.36 6.82 -1.82; Ir 1.36 9.55 -1.82; Ir 4.09 1.36 -1.82; Ir 4.09 4.09 -1.82; Ir 4.09 6.82 -1.82; Ir 4.09 9.55 -1.82; Ir 6.82 1.36 -1.82; Ir 6.82 4.09 -1.82; Ir 6.82 6.82 -1.82; Ir 6.82 9.55 -1.82; Ir 9.55 1.36 -1.82; Ir 9.55 4.09 -1.82; Ir 9.55 6.82 -1.82; Ir 9.55 9.55 -1.82; Ir 0.00 0.00 0.00; Ir 0.00 2.73 0.00; Ir 0.00 5.46 0.00; Ir 0.00 8.19 0.00; Ir 2.73 0.00 0.00; Ir 2.73 2.73 0.00; Ir 2.73 5.46 0.00; Ir 2.73 8.19 0.00; Ir 5.46 0.00 0.00; Ir 5.46 2.73 0.00; Ir 5.46 5.46 0.00; Ir 5.46 8.19 0.00; Ir 8.19 0.00 0.00; Ir 8.19 2.73 0.00; Ir 8.18 5.46 0.00; Ir 8.19 8.19 0.00"}, "layers": [{"copies": 1, "per_nm²": 0.8, "each_further_copy_eV": {"rev-vdW-DF2": -2.12, "r²SCAN+rVV10": -2.18, "optB88-vdW": -2.14, "RPBE": -1.69, "range": "0.49 eV, 24% of their mean size (0.06 eV without RPBE)", "signs": "agree"}, "in_rev-vdW-DF2": {"copies_by_their_bonds": {"O to 2 Ir": 1}, "bonds_to_the_slab_Å": {"O–Ir": "1.92"}, "mean_bader_charge_e": -0.73, "work_function_eV": 5.88, "largest_move_of_a_slab_atom_Å": 0.15, "the_last_copy's_wavenumbers_cm-1": "160 438 526", "structure_Å": "O 6.82 10.91 1.38"}}, {"copies": 3, "per_nm²": 2.5, "each_further_copy_eV": {"rev-vdW-DF2": -2.16, "r²SCAN+rVV10": -2.24, "optB88-vdW": -2.19, "RPBE": -1.73, "range": "0.51 eV, 25% of their mean size (0.08 eV without RPBE)", "signs": "agree"}, "mean_of_all_copies_eV": {"rev-vdW-DF2": -2.15, "r²SCAN+rVV10": -2.22, "optB88-vdW": -2.17, "RPBE": -1.71}, "in_rev-vdW-DF2": {"copies_by_their_bonds": {"O to 2 Ir": 3}, "bonds_to_the_slab_Å": {"O–Ir": "1.92"}, "to_the_nearest_other_copy_Å": "2.85 to 5.46", "mean_bader_charge_e": -0.73, "work_function_eV": 6.03, "largest_move_of_a_slab_atom_Å": 0.15, "the_last_copy's_wavenumbers_cm-1": "156 431 538", "structure_Å": "O 6.82 8.12 1.35; O 6.82 0.06 1.36; O 1.36 -0.01 1.39"}}, {"copies": 6, "per_nm²": 5.0, "each_further_copy_eV": {"rev-vdW-DF2": -2.18, "r²SCAN+rVV10": -2.26, "optB88-vdW": -2.19, "RPBE": -1.7, "range": "0.56 eV, 27% of their mean size (0.08 eV without RPBE)", "signs": "agree"}, "mean_of_all_copies_eV": {"rev-vdW-DF2": -2.16, "r²SCAN+rVV10": -2.24, "optB88-vdW": -2.18, "RPBE": -1.71}, "in_rev-vdW-DF2": {"copies_by_their_bonds": {"O to 2 Ir": 6}, "bonds_to_the_slab_Å": {"O–Ir": "1.92"}, "to_the_nearest_other_copy_Å": "2.71 to 2.83", "mean_bader_charge_e": -0.71, "work_function_eV": 6.29, "largest_move_of_a_slab_atom_Å": 0.12, "the_last_copy's_wavenumbers_cm-1": "238 455 530", "structure_Å": "O 1.36 5.51 1.36; O 1.36 2.68 1.36; O 6.82 8.19 1.32; O 6.82 10.91 1.32; O 6.82 2.72 1.33; O 6.82 5.46 1.33"}}, {"copies": 9, "per_nm²": 7.6, "each_further_copy_eV": {"rev-vdW-DF2": -1.88, "r²SCAN+rVV10": -1.94, "optB88-vdW": -1.89, "RPBE": -1.44, "range": "0.50 eV, 28% of their mean size (0.06 eV without RPBE)", "signs": "agree"}, "mean_of_all_copies_eV": {"rev-vdW-DF2": -2.07, "r²SCAN+rVV10": -2.14, "optB88-vdW": -2.08, "RPBE": -1.62}, "in_rev-vdW-DF2": {"copies_by_their_bonds": {"O to 2 Ir": 9}, "bonds_to_the_slab_Å": {"O–Ir": "1.89 to 1.98"}, "to_the_nearest_other_copy_Å": "2.72 to 2.84", "mean_bader_charge_e": -0.69, "work_function_eV": 6.65, "largest_move_of_a_slab_atom_Å": 0.14, "the_last_copy's_wavenumbers_cm-1": "242 453 539", "structure_Å": "O 9.55 8.19 1.55; O 1.36 5.45 1.33; O 1.48 8.18 1.41; O 1.36 0.01 1.33; O 1.37 2.73 1.33; O 6.71 8.19 1.41; O 6.82 10.92 1.33; O 6.82 2.73 1.33; O 6.82 5.44 1.33"}}, {"copies": 12, "per_nm²": 10.1, "each_further_copy_eV": {"rev-vdW-DF2": -1.31, "r²SCAN+rVV10": -1.31, "optB88-vdW": -1.31, "RPBE": -0.87, "range": "0.44 eV, 37% of their mean size (0.00 eV without RPBE)", "signs": "agree"}, "mean_of_all_copies_eV": {"rev-vdW-DF2": -1.88, "r²SCAN+rVV10": -1.93, "optB88-vdW": -1.89, "RPBE": -1.43}, "in_rev-vdW-DF2": {"copies_by_their_bonds": {"O to 2 Ir": 12}, "bonds_to_the_slab_Å": {"O–Ir": "1.89 to 1.98"}, "to_the_nearest_other_copy_Å": "2.73", "mean_bader_charge_e": -0.66, "work_function_eV": 7.13, "largest_move_of_a_slab_atom_Å": 0.12, "the_last_copy's_wavenumbers_cm-1": "232 433 572", "structure_Å": "O 9.55 5.46 1.51; O 9.55 8.19 1.51; O 9.55 10.92 1.51; O 9.55 2.73 1.51; O 1.48 5.46 1.40; O 1.48 8.19 1.39; O 1.48 0.00 1.40; O 1.48 2.73 1.40; O 6.71 8.19 1.40; O 6.71 10.92 1.40; O 6.71 2.73 1.40; O 6.71 5.46 1.40"}}, {"copies": 16, "per_nm²": 13.4, "each_further_copy_eV": {"rev-vdW-DF2": -1.32, "r²SCAN+rVV10": -1.34, "optB88-vdW": -1.32, "RPBE": -0.86, "range": "0.48 eV, 40% of their mean size (0.02 eV without RPBE)", "signs": "agree"}, "mean_of_all_copies_eV": {"rev-vdW-DF2": -1.74, "r²SCAN+rVV10": -1.78, "optB88-vdW": -1.75, "RPBE": -1.29}, "in_rev-vdW-DF2": {"copies_by_their_bonds": {"O to 2 Ir": 16}, "bonds_to_the_slab_Å": {"O–Ir": "1.93"}, "to_the_nearest_other_copy_Å": "2.73", "mean_bader_charge_e": -0.63, "work_function_eV": 7.54, "largest_move_of_a_slab_atom_Å": 0.12, "the_last_copy's_wavenumbers_cm-1": "229 493 590", "structure_Å": "O 4.09 8.19 1.48; O 1.36 8.19 1.48; O 6.82 8.19 1.48; O 6.82 2.73 1.48; O 1.36 2.73 1.48; O 4.09 5.46 1.48; O 9.55 0.00 1.48; O 6.82 5.46 1.48; O 9.55 8.19 1.48; O 1.36 5.46 1.48; O 9.55 2.73 1.48; O 9.55 5.46 1.48; O 4.09 2.73 1.48; O 4.09 0.00 1.48; O 1.36 10.91 1.48; O 6.82 0.00 1.48"}}, {"copies": 17, "per_nm²": 14.3, "each_further_copy_eV": {"rev-vdW-DF2": 1.4, "r²SCAN+rVV10": 1.37, "optB88-vdW": 1.46, "RPBE": 2.1, "range": "0.73 eV, 46% of their mean size (0.09 eV without RPBE)", "signs": "agree"}, "mean_of_all_copies_eV": {"rev-vdW-DF2": -1.55, "r²SCAN+rVV10": -1.6, "optB88-vdW": -1.56, "RPBE": -1.09}, "in_rev-vdW-DF2": {"copies_by_their_bonds": {"O to 2 Ir": 17}, "bonds_to_the_slab_Å": {"O–Ir": "1.89 to 2.00"}, "to_the_nearest_other_copy_Å": "2.32 to 2.70", "mean_bader_charge_e": -0.62, "work_function_eV": 7.54, "largest_move_of_a_slab_atom_Å": 0.26, "the_last_copy's_wavenumbers_cm-1": "230 489 598", "structure_Å": "O 4.08 8.30 1.44; O 1.35 5.46 1.48; O 3.95 5.86 1.51; O 4.08 10.80 1.44; O 9.55 10.90 1.48; O 9.57 5.47 1.48; O 6.83 8.30 1.44; O 1.35 2.72 1.48; O 3.95 2.33 1.51; O 5.46 4.09 1.44; O 6.97 5.86 1.51; O 6.83 10.80 1.44; O 9.57 2.72 1.48; O 6.97 2.33 1.51; O 9.55 8.20 1.48; O 1.36 10.90 1.48; O 1.36 8.20 1.48"}}, {"copies": 19, "per_nm²": 15.9, "each_further_copy_eV": {"rev-vdW-DF2": 1.3, "r²SCAN+rVV10": 1.29, "optB88-vdW": 1.35, "RPBE": 2.02, "range": "0.73 eV, 49% of their mean size (0.06 eV without RPBE)", "signs": "agree"}, "mean_of_all_copies_eV": {"rev-vdW-DF2": -1.25, "r²SCAN+rVV10": -1.3, "optB88-vdW": -1.25, "RPBE": -0.76}, "in_rev-vdW-DF2": {"copies_by_their_bonds": {"O to 2 Ir": 19}, "bonds_to_the_slab_Å": {"O–Ir": "1.89 to 2.01"}, "to_the_nearest_other_copy_Å": "2.19 to 2.50", "mean_bader_charge_e": -0.59, "work_function_eV": 7.54, "largest_move_of_a_slab_atom_Å": 0.26, "the_last_copy's_wavenumbers_cm-1": "277 505 602", "structure_Å": "O 2.54 9.55 1.36; O 1.38 7.46 1.52; O 6.81 8.32 1.46; O 6.65 2.31 1.50; O 1.38 2.96 1.33; O 4.09 5.34 1.46; O 9.45 0.17 1.44; O 6.65 5.88 1.51; O 9.45 8.02 1.44; O 1.38 5.23 1.32; O 9.67 2.42 1.51; O 9.67 5.77 1.51; O 4.09 2.84 1.46; O 4.24 0.34 1.50; O 1.39 0.73 1.52; O 6.81 -0.13 1.46; O 8.10 4.09 1.47; O 11.27 9.55 1.40; O 4.24 7.85 1.50"}}], "denser_layers": "The search stopped once further copies bound over 3.5 eV more weakly than a lone one on PET-MAD. The last rows may lie past any real saturation.", "whether_the_methods_agree_on_further_copies": {"margin_eV": 0.05, "on_each_member's_sign": {"agree": 8, "disagree": 0}, "on_each_pair's_order": {"agree": 24, "disagree": 0, "too_close_to_tell": 4}}, "at_equilibrium": {"about": "Which of these counts, or none, has the lowest free energy under 10 Pa of O2 as an ideal gas. Every copy is given the last one's harmonic vibrations, or the nearest row's where that copy isn't bound as most are, with modes under 50 cm⁻¹ raised to that. The entropy of their arrangement is left out, so it's rough, and it says nothing of how fast the layer forms, or of whether it reacts instead.", "°C": [200, 300, 400], "copies": {"rev-vdW-DF2": [16, 16, 16], "r²SCAN+rVV10": [16, 16, 16], "optB88-vdW": [16, 16, 16], "RPBE": [16, 16, 9]}, "the_next_lowest_in_rev-vdW-DF2": ["17, at +2.05 eV a cell", "12, at +2.10 eV a cell", "12, at +1.58 eV a cell"]}, "run_times": ["a search for a fragment's layers with the learned potential PET-MAD (99 atoms): 2,119 s on 16 vCPUs (AMD EPYC).", "anneals by molecular dynamics, and relaxations with a learned potential, and not DFT, 8 runs (81 to 99 atoms): 88 to 142 s each on one shared H100.", "relaxations with a learned potential, and not DFT, 8 runs (81 to 99 atoms): 1 to 2 s each on one shared H100.", "rev-vdW-DF2 relaxation of a slab in our DFT code, 31 runs (80 to 99 atoms): 58 to 443 s each on 16 vCPUs (AMD EPYC, Intel Xeon).", "rev-vdW-DF2 single point on a slab in our DFT code, with a search for lower electronic states, 10 runs (80 to 99 atoms): 42 to 768 s each on 16 vCPUs (AMD EPYC, Intel Xeon).", "r²SCAN+rVV10 single point on a slab in our DFT code, with a search for lower electronic states, 9 runs (80 to 99 atoms): 184 to 772 s each on 16 vCPUs (AMD EPYC, Intel Xeon).", "optB88-vdW single point on a slab in our DFT code, with a search for lower electronic states, 9 runs (80 to 99 atoms): 60 to 217 s each on 16 vCPUs (AMD EPYC, Intel Xeon).", "RPBE single point on a slab in our DFT code, with a search for lower electronic states, 9 runs (80 to 99 atoms): 57 to 138 s each on 16 vCPUs (AMD EPYC, Intel Xeon).", "rev-vdW-DF2 force constants of an adsorbate by finite differences in our DFT code, 8 runs (81 to 99 atoms): 102 to 448 s each on 16 vCPUs (AMD EPYC, Intel Xeon)."]}